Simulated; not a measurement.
{"material": "amorphous SiO₂/largely crystalline HfO₂ with an oxide layer of 75% Po and 25% Ta", "family": "dipole layers between amorphous silica and largely crystalline hafnia", "design": {"dopant": "Po", "codopant": "Ta", "share": 25}, "added_cations_1e14_per_cm2": {"Po": 5.44, "Ta": 1.81}, "method": "Learned potentials made this structure. NEP89 quenched the two films, and PET-MAD relaxed them, and then, with every mass set to 25 u, melted the middle of the stack at 5000 K, held it at 3200 K for 4.5 ps, cooled it to 1400 K in 9 ps and then to 100 K, and relaxed it. r²SCAN at 500 eV (PAW, Γ point, dipole correction) then relaxed it for up to 12 steps, towards 0.12 eV/Å. Atoms tagged 0 stayed where the potentials put them, and those tagged 2 moved as one body. The undoped stacks' and crystalline oxides' values were calculated beforehand in the DFT code, with the same PAW files. A threshold shift is the vacuum step of a blank, which is the same stack with a layer of HfO₂, less this stack's.", "check_against_measurements": "This method missed its check: for six elements, differences between mean shifts were 0.32 V off, where 0.25 was allowed and predicting no change gives 0.44. That supports a large change's direction, and not its size. The other quantities are unchecked. No measured shift was compared for Po.", "limits": "There is no silicon channel, gate metal or fixed charge, and the layer was put at the interface by hand. The potentials have no explicit long-range electrostatics. PET-MAD's energies favour large dipoles more than r²SCAN's do, so it probably exaggerates differences between layers. The slab's free faces can set its gap. The melt's height is fixed by an assumed volume for each oxide, which the added thickness mostly repeats.", "note": "This is one small glass. Its step scatters from glass to glass by 0.6 to 1.2 V, depending on the layer, so only the mean of many is a prediction. A state's shares are as the DFT code divides it among the atoms, and another division would give other shares.", "zero_of_the_shifts": "The blank only adds HfO₂ to HfO₂, which should shift nothing, yet its vacuum step lies 0.26 ± 0.05 V from that of the stack with no layer, for an unknown cause. So the zero of these shifts is unsure by about that much, and those from the blank were mostly more negative than the measured ones.", "threshold_shift_of_all_cells_V": {"mean": -0.857, "standard_error": 0.063, "cells": 126, "mean_from_the_stack_with_no_layer": -0.587}, "r2SCAN": {"vacuum_step_hafnia_less_silica_eV": -0.247, "slab_gap_eV": 2.543, "highest_filled_state_shares": {"Si": 0.0, "O": 0.94, "Hf": 0.04, "Ta": 0.0, "Po": 0.01}, "lowest_empty_state_shares": {"Si": 0.03, "O": 0.45, "Hf": 0.0, "Ta": 0.0, "Po": 0.51}, "threshold_shift_V": -1.293, "largest_force_left_eV_per_angstrom": 0.512, "dopants": {"Po": {"effective_coordination_number": 3.76, "oxygen_bond_angstrom": 2.09, "share_of_its_oxygens_on_Si": 0.36, "share_of_its_oxygens_on_Hf": 0.32}, "Ta": {"effective_coordination_number": 5.66, "oxygen_bond_angstrom": 1.986, "share_of_its_oxygens_on_Si": 0.42, "share_of_its_oxygens_on_Hf": 0.17}}, "Si_O_Si_bridges": 40, "oxygens_on_one_Si": 16, "O_O_bonds": 0}, "structure_from_the_learned_potentials": {"cell_angstrom": [10.5, 10.5, 30.0], "elements": "Si O Si O O O O Si Si Si O Si Si O O O O O Si O O O Si Si O O Si O O Si Si O Si O O O O O Si O O Si O O O O O Si Si O O O O Si Si O O O O O O Si Si O O O O Si O Si O O O Hf Hf O Hf Hf O Hf Hf O O O O O O O O O Hf Hf Hf O O O O O O O Hf Hf Hf Hf O O O O Hf O O O Hf O O Hf O O O O O Hf O O O O O Hf O O O O Hf O Hf Hf Hf Hf O O O O O Hf O Ta Po O O O Po Ta O O O O O O O O O O Po Po O O Po O Po", "tags": "1111100100001101100111010101011000010011100001010010110000011100101110112221112112112111112221111212111212121111121222121121221211121111121112211111111111111111111111111", "positions_angstrom": [[5.132, 7.979, 10.749], [1.442, 0.13, 13.936], [2.445, 10.405, 12.728], [6.482, 8.932, 13.49], [7.746, 0.886, 10.145], [4.228, 0.771, 6.02], [3.615, 0.023, 8.375], [10.211, 6.453, 10.132], [8.544, 1.323, 6.136], [1.654, 8.799, 6.64], [7.317, 7.693, 6.118], [6.32, 3.353, 6.172], [7.186, 6.18, 10.006], [7.129, 3.264, 9.769], [10.498, 6.438, 8.562], [3.942, 4.326, 15.453], [9.712, 2.887, 10.512], [3.289, 8.769, 6.471], [4.272, 9.977, 6.99], [5.546, 9.996, 19.947], [3.362, 1.087, 11.972], [3.284, 6.617, 16.494], [1.027, 1.058, 5.852], [5.658, 3.216, 9.115], [3.034, 5.487, 8.037], [4.394, 2.495, 9.94], [7.544, 6.204, 6.76], [0.567, 5.254, 10.889], [8.376, 9.32, 8.001], [3.771, 3.571, 14.039], [8.134, 2.412, 10.698], [3.107, 3.1, 7.146], [0.102, 6.146, 6.982], [7.594, 2.522, 5.588], [7.888, 10.376, 5.72], [8.725, 6.006, 10.361], [9.104, 5.886, 6.453], [1.35, 9.315, 8.182], [3.006, 2.041, 10.713], [9.891, 10.208, 9.85], [4.116, 1.202, 18.358], [2.081, 4.222, 7.682], [1.308, 1.248, 7.457], [0.946, 4.78, 6.674], [2.177, 1.953, 5.073], [1.894, 3.086, 11.304], [8.712, 1.345, 7.781], [10.478, 9.462, 11.202], [7.343, 9.203, 6.72], [6.665, 4.953, 6.18], [2.711, 4.666, 13.306], [1.139, 9.95, 5.593], [5.051, 9.588, 10.899], [4.013, 5.763, 9.254], [8.544, 0.18, 8.904], [5.803, 9.532, 7.112], [6.145, 2.661, 7.651], [0.892, 7.412, 6.332], [7.179, 6.339, 8.339], [7.658, 2.659, 12.21], [1.212, 3.669, 8.918], [3.514, 7.954, 17.4], [2.012, 0.276, 8.568], [4.918, 3.121, 5.335], [4.386, 7.292, 12.023], [10.025, 1.533, 5.491], [1.954, 1.131, 9.886], [0.651, 3.655, 10.424], [5.223, 4.759, 8.929], [3.613, 2.255, 5.846], [4.414, 7.327, 9.411], [6.707, 7.664, 10.542], [2.058, 9.65, 23.078], [9.064, 7.978, 24.208], [0.325, 5.542, 22.6], [7.135, 3.94, 14.877], [9.154, 2.623, 22.057], [8.034, 8.354, 16.834], [9.073, 4.552, 23.105], [3.506, 4.125, 19.667], [5.542, 7.981, 20.276], [7.314, 6.734, 24.336], [5.14, 1.598, 16.076], [7.333, 1.075, 21.691], [5.562, 1.586, 23.782], [7.581, 8.535, 20.174], [9.454, 8.038, 18.122], [4.301, 4.125, 17.833], [5.354, 3.17, 19.908], [3.779, 1.069, 21.679], [3.805, 0.251, 23.615], [7.306, 0.25, 23.626], [5.561, 7.987, 24.201], [3.474, 8.676, 20.65], [3.793, 3.583, 21.746], [0.249, 10.122, 16.437], [2.177, 5.403, 18.62], [3.816, 9.173, 24.918], [4.598, 7.606, 18.575], [9.064, 1.582, 23.798], [0.431, 9.459, 18.33], [10.078, 10.488, 14.581], [3.568, 0.068, 19.961], [3.825, 5.545, 22.598], [3.755, 5.934, 20.621], [2.063, 1.586, 23.78], [7.273, 5.942, 20.578], [2.053, 7.08, 22.401], [7.869, 4.143, 19.398], [9.408, 2.916, 19.968], [6.277, 6.171, 13.672], [2.095, 8.161, 18.261], [1.956, 2.673, 22.117], [5.575, 4.559, 23.095], [0.367, 8.428, 20.168], [0.304, 0.248, 23.625], [5.555, 7.079, 22.396], [3.814, 6.732, 24.339], [3.721, 9.632, 13.408], [0.31, 9.168, 24.926], [3.112, 2.148, 14.353], [7.614, 0.075, 19.485], [7.304, 9.171, 24.927], [9.639, 0.398, 19.07], [2.074, 4.556, 23.097], [0.315, 6.728, 24.345], [7.388, 3.62, 21.521], [7.329, 5.543, 22.598], [0.312, 3.662, 21.848], [2.012, 2.853, 17.318], [8.082, 6.595, 15.465], [5.563, 9.651, 23.066], [5.636, 2.498, 17.841], [0.403, 6.011, 20.672], [0.418, 2.106, 18.834], [9.149, 7.114, 20.057], [5.64, 2.685, 21.966], [2.06, 7.982, 24.207], [1.728, 0.389, 19.021], [0.996, 4.78, 15.743], [0.322, 1.21, 21.833], [9.067, 7.075, 22.4], [9.058, 9.646, 23.081], [2.001, 7.2, 20.164], [3.278, 5.255, 10.603], [6.926, 4.372, 12.944], [9.6, 3.744, 15.572], [3.828, 9.33, 16.629], [1.606, 9.655, 11.531], [9.095, 5.509, 18.871], [8.029, 7.318, 13.515], [2.562, 4.746, 16.813], [9.674, 1.922, 14.664], [9.697, 9.816, 12.556], [7.287, 9.944, 17.655], [0.021, 7.831, 10.884], [6.822, 6.967, 17.531], [6.954, 4.144, 17.524], [9.76, 2.883, 17.36], [8.742, 8.967, 14.986], [1.992, 2.835, 20.021], [8.646, 5.222, 13.048], [2.607, 6.278, 12.194], [6.263, 5.561, 16.098], [7.245, 1.94, 18.834], [6.499, 5.23, 11.146], [3.224, 0.98, 16.31], [5.082, 3.594, 13.105], [5.493, 10.433, 12.751]]}, "structure_after_r2SCAN": {"cell_angstrom": [10.5, 10.5, 30.0], "elements": "Si O Si O O O O Si Si Si O Si Si O O O O O Si O O O Si Si O O Si O O Si Si O Si O O O O O Si O O Si O O O O O Si Si O O O O Si Si O O O O O O Si Si O O O O Si O Si O O O Hf Hf O Hf Hf O Hf Hf O O O O O O O O O Hf Hf Hf O O O O O O O Hf Hf Hf Hf O O O O Hf O O O Hf O O Hf O O O O O Hf O O O O O Hf O O O O Hf O Hf Hf Hf Hf O O O O O Hf O Ta Po O O O Po Ta O O O O O O O O O O Po Po O O Po O Po", "tags": "1111100100001101100111010101011000010011100001010010110000011100101110112221112112112111112221111212111212121111121222121121221211121111121112211111111111111111111111111", "positions_angstrom": [[4.984, 8.13, 10.672], [1.493, 0.426, 14.005], [2.505, 10.611, 12.822], [6.541, 8.989, 13.064], [7.765, 0.886, 10.168], [4.228, 0.771, 6.02], [3.615, 0.023, 8.375], [10.26, 6.636, 10.126], [8.544, 1.323, 6.136], [1.654, 8.799, 6.64], [7.317, 7.693, 6.118], [6.32, 3.353, 6.172], [7.222, 6.426, 10.006], [6.993, 3.219, 9.847], [10.498, 6.438, 8.562], [4.088, 4.963, 15.283], [9.641, 2.952, 10.414], [3.289, 8.769, 6.471], [4.272, 9.977, 6.99], [5.503, 10.511, 19.947], [3.358, 1.3, 12.017], [3.417, 7.205, 16.501], [1.027, 1.058, 5.852], [5.584, 3.258, 9.102], [3.034, 5.487, 8.037], [4.279, 2.568, 9.883], [7.544, 6.204, 6.76], [0.42, 5.322, 10.864], [8.376, 9.32, 8.001], [3.914, 3.974, 14.015], [8.096, 2.441, 10.707], [3.107, 3.1, 7.146], [0.102, 6.146, 6.982], [7.594, 2.522, 5.588], [7.888, 10.376, 5.72], [8.736, 6.739, 10.398], [9.104, 5.886, 6.453], [1.35, 9.315, 8.182], [2.918, 2.126, 10.708], [9.922, 10.216, 9.854], [4.108, 1.998, 18.568], [2.081, 4.222, 7.682], [1.308, 1.248, 7.457], [0.946, 4.78, 6.674], [2.177, 1.953, 5.073], [1.772, 3.139, 11.293], [8.712, 1.345, 7.781], [10.607, 9.551, 11.222], [7.343, 9.203, 6.72], [6.665, 4.953, 6.18], [2.731, 4.835, 13.2], [1.139, 9.95, 5.593], [4.856, 9.742, 10.829], [3.969, 5.822, 9.265], [8.544, 0.18, 8.904], [5.803, 9.532, 7.112], [6.145, 2.661, 7.651], [0.892, 7.412, 6.332], [7.179, 6.339, 8.339], [7.749, 2.734, 12.251], [1.201, 3.697, 8.914], [3.619, 8.452, 17.551], [2.012, 0.276, 8.568], [4.918, 3.121, 5.335], [4.329, 7.412, 11.991], [10.025, 1.533, 5.491], [1.933, 1.14, 9.883], [0.568, 3.74, 10.392], [5.2, 4.824, 8.989], [3.613, 2.255, 5.846], [4.235, 7.417, 9.38], [6.531, 7.857, 10.363], [2.018, 10.197, 23.14], [9.024, 8.526, 24.27], [0.285, 6.089, 22.662], [7.364, 4.115, 14.83], [9.1, 3.217, 22.19], [8.05, 8.935, 16.771], [9.033, 5.1, 23.167], [3.529, 4.627, 19.616], [5.502, 8.504, 20.43], [7.274, 7.281, 24.398], [5.244, 2.108, 16.172], [7.259, 1.626, 21.764], [5.522, 2.134, 23.844], [7.531, 9.061, 20.266], [9.369, 8.47, 18.182], [4.494, 4.842, 17.802], [5.476, 3.946, 19.95], [3.76, 1.6, 21.722], [3.765, 0.798, 23.677], [7.266, 0.798, 23.688], [5.521, 8.534, 24.263], [3.448, 9.237, 20.717], [3.77, 4.122, 21.746], [0.078, 10.289, 16.418], [2.21, 5.809, 18.539], [3.776, 9.72, 24.98], [4.651, 7.981, 18.743], [9.024, 2.13, 23.86], [0.422, 9.844, 18.371], [10.08, 10.821, 14.588], [3.566, 0.632, 19.972], [3.785, 6.093, 22.66], [3.641, 6.414, 20.674], [2.023, 2.134, 23.842], [7.122, 6.509, 20.662], [2.013, 7.627, 22.463], [7.683, 4.672, 19.564], [9.184, 3.382, 20.125], [6.436, 6.392, 13.707], [2.115, 8.573, 18.339], [1.949, 3.239, 22.173], [5.535, 5.106, 23.157], [0.336, 8.943, 20.217], [0.264, 0.796, 23.687], [5.515, 7.626, 22.458], [3.774, 7.279, 24.401], [3.818, 9.863, 13.474], [0.27, 9.716, 24.988], [3.288, 2.551, 14.395], [7.526, 0.563, 19.548], [7.264, 9.719, 24.988], [9.59, 0.734, 19.225], [2.034, 5.104, 23.158], [0.275, 7.275, 24.407], [7.336, 4.177, 21.681], [7.289, 6.09, 22.66], [0.284, 4.204, 21.88], [2.524, 3.439, 17.004], [8.333, 6.858, 15.503], [5.523, 10.199, 23.128], [5.672, 3.078, 17.855], [0.392, 6.544, 20.728], [0.248, 2.416, 19.322], [9.114, 7.645, 20.122], [5.59, 3.238, 22.062], [2.02, 8.529, 24.268], [1.706, 0.822, 18.996], [1.028, 5.24, 15.748], [0.291, 1.765, 21.815], [9.027, 7.623, 22.462], [9.018, 10.193, 23.142], [1.996, 7.736, 20.275], [3.174, 5.36, 10.599], [7.145, 4.508, 13.0], [9.748, 4.057, 15.86], [3.884, 9.921, 16.983], [1.704, 9.803, 11.636], [8.981, 6.0, 19.041], [8.159, 7.513, 13.541], [2.699, 5.351, 16.729], [9.863, 2.299, 14.812], [9.804, 9.875, 12.567], [7.336, 10.466, 17.684], [0.382, 7.929, 10.846], [6.495, 7.757, 16.984], [7.129, 4.662, 17.542], [10.266, 3.113, 17.542], [8.539, 9.471, 14.879], [1.99, 3.309, 20.046], [8.809, 5.498, 13.011], [2.554, 6.455, 12.141], [6.34, 5.984, 16.045], [7.182, 2.436, 18.904], [6.74, 5.384, 11.122], [3.294, 1.588, 16.351], [5.232, 3.935, 13.085], [5.527, 10.545, 12.595]]}, "run_times": ["melt and quench of 2 cells with the learned potential PET-MAD, 64 runs (169 atoms): 2,143 to 4,948 s each on 4 vCPUs (AMD EPYC, Intel Xeon).", "r²SCAN relaxation, 128 runs (169 atoms): 543 to 2,041 s each on 16 vCPUs (AMD EPYC, Intel Xeon).", "HSE06 single point, 4 runs (169 atoms): 779 to 1,603 s each on 16 vCPUs (AMD EPYC)."]}